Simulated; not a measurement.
{"formula": "RbGdW2O8", "space_group": "C2/c", "property": "relaxed structure and formation energy", "method": {"name": "r²SCAN", "program": "dft", "known_error": "On oxides and halides in our tests, it missed measured formation enthalpies by 0.07 eV per atom and volumes by 1% on average. Its competing phases and elements may have used any of our builds. Put on one zero, their energies agreed within 0.13 meV per atom in nine of ten, but about one magnetic run in fifty ended in another state."}, "notes": ["The values with spin–orbit coupling rest on a further run, with no atom moved and the spins started along c. All the others leave it out.", "The hull is built from a list of measured and predicted phases of these elements, in the same method. Most of those were relaxed by a learned potential and then loosely by DFT, which in a few left the potential's cell as it was.", "In our tests the cohesive energies of 22 transition metals missed by 0.4 eV per atom on average, and a compound carries its elements' errors in proportion.", "A label such as O1 counts that element's sites, in the structure's order.", "The formation energy is relative to bcc Rb, ferromagnetic hcp Gd, bcc W and O₂ molecules.", "In a wide-gap oxide of Ti, V, Nb, Ta, Mo or W, the gap in r²SCAN is typically 0 to 15% below the measured edge of absorption, by our tests.", "r²SCAN can choose the wrong magnetic order, or give one to a crystal that really has none."], "caution": "Some of these results are doubtful; see the notes after them.", "values": {"formation_energy_eV_per_atom": -2.752, "energy_above_hull_meV_per_atom": 0, "cohesive_energy_eV_per_atom": 6.37, "band_gap_eV": 4.12, "gap_is_direct": true, "least_direct_gap_eV": 4.12, "density_g_per_cm3": 7.51, "volume_Å3_per_atom": 13.61, "magnetic_order": "antiferromagnetic", "kind_of_order_is_decided_in_this_method": false, "net_moment_μB_per_formula_unit": 0.0, "formation_energy_with_spin_orbit_eV_per_atom": -2.743, "band_gap_with_spin_orbit_eV": 4.09, "dimensions_of_bonding": 3, "is_polar": false, "nearest_neighbours_Å": {"W–O": 1.78, "Gd–O": 2.32, "Rb–O": 2.88}, "neighbours": {"Rb": "12 O at 2.88 to 3.37 Å [2 more O at 3.89 Å]", "Gd": "8 O (4 at 2.32, 2 at 2.39 and 2 at 2.73 Å)", "W": "6 O at 1.78 to 2.31 Å [WO₆ octahedron, uneven bonds, angles 73 to 104°]", "O1": "2 W at 1.96 and 2.10 Å (107° apart), 1 Gd at 2.32 Å and 1 Rb at 3.08 Å", "O2": "1 W at 1.79 Å, 1 Gd at 2.32 Å and 2 Rb at 2.97 and 3.37 Å", "O3": "2 W at 1.78 and 2.31 Å (136° apart) and 2 Rb at 2.88 Å", "O4": "1 W at 1.83 Å, 2 Gd at 2.39 and 2.73 Å and 1 Rb at 3.13 Å"}, "shortest_distances_of_other_pairs_Å": {"W–W": 3.27, "Gd–W": 3.59, "Rb–W": 3.72, "Rb–Gd": 3.81}, "lowest_mixture_of_other_formulas": [{"formula": "Gd2W2O9", "space_group": "P2_1/c", "share_of_atoms": 0.542, "formation_energy_eV_per_atom": -2.979, "structure_is_from": "the Materials Project"}, {"formula": "Rb2W2O7", "space_group": "P2_1/c", "share_of_atoms": 0.458, "formation_energy_eV_per_atom": -2.39, "structure_is_from": "the Materials Project"}], "energy_above_that_mixture_meV_per_atom": -44}, "measured": ["Measured at an unlisted temperature: a = 10.695 Å, b = 10.502 Å, c = 7.606 Å and β = 130.50° (Wang et al., Acta Crystallographica C, 2005; COD 2014857). The relaxed volume is 0.6% larger. In the measured cell, the relaxed fractional coordinates put every atom within 0.03 Å of its measured place.", "Measured: volume 13.53 Å³/atom (293 K, diffraction)."], "structure": {"cell": {"a": 10.729, "b": 10.537, "c": 7.604, "beta": 130.53}, "sites": [["Rb", "4e", 0, 0.1977, 0.25], ["Gd", "4e", 0, 0.7726, 0.25], ["W", "8f", 0.1942, 0.499, 0.732], ["O", "8f", 0.0237, 0.3931, 0.9719], ["O", "8f", 0.1301, 0.0785, 0.6939], ["O", "8f", 0.1881, 0.4291, 0.4379], ["O", "8f", 0.2273, 0.1569, 0.1317]], "relaxed_in": "r²SCAN", "before_relaxation": {"source": "a measured one from the Crystallography Open Database", "space_group": "C2/c", "cell": {"a": 10.695, "b": 10.502, "c": 7.606, "beta": 130.5}, "sites": [["Rb", "4e", 0, 0.1985, 0.25], ["Gd", "4e", 0, 0.772, 0.25], ["W", "8f", 0.1939, 0.4988, 0.7327], ["O", "8f", 0.0228, 0.3929, 0.9703], ["O", "8f", 0.1312, 0.0767, 0.6938], ["O", "8f", 0.1869, 0.4281, 0.4367], ["O", "8f", 0.2272, 0.1577, 0.1302]]}}, "notes_on_the_results": {"notes": ["DFT reaches this structure both by itself and after a learned potential has taken the relaxation's first steps. No distortion of lower symmetry was looked for, except any that an order of spins or orbitals brings, so the crystal may be unstable against one.", "The lowest orders that were compared lie within 1 meV per magnetic atom of each other, so in this method the crystal would order only below about 10 K, if at all, unless other pairs of spins couple more strongly.", "Through its 8 O, Gd shares edges with 2 Gd and 2 W, and corners with 6 W. Through its 6 O, W shares edges with 1 Gd and 1 W, and corners with 3 Gd and 2 W (W–O–W 136°). That count leaves out Rb.", "Learned potentials relaxed some other structures of this formula and put them higher, and DFT didn't calculate them, so one may still be lower.", "The magnetic order is undecided, since the lowest states are too close to rank with confidence.", "The band gap is direct, at a point near k = (0, 0.4, 0). Here k is in the reciprocal axes of the conventional cell."]}, "run_times": {"relaxation_and_ground_state": ["The learned potential PET-OMat, first guess at the structure, which DFT may not use (24 atoms): 11 s on 4 vCPUs (AMD EPYC).", "r²SCAN single point, 5 runs (24 atoms, spin-polarised): from 17 s (3×3×3 k-mesh, light settings) to 29 s (3×3×3 k-mesh) on 4 vCPUs (AMD EPYC), summing to 1.9 min.", "r²SCAN single point, 11 runs (spin-polarised): from 10 s (24 atoms, 48 k-points, light settings) to 34 s (24 atoms, 5×5×5 k-mesh) on 16 vCPUs (AMD EPYC), summing to 3.9 min.", "r²SCAN relaxation, 2 runs (24 atoms, 3×3×3 k-mesh, spin-polarised): 18 s (6 steps) and 20 s (8 steps) on 16 vCPUs (AMD EPYC).", "r²SCAN single point with band energies, 3 runs (24 atoms, spin-polarised): from 18 s (3×3×3 k-mesh, bands at 14 k-points) to 78 s (5×5×5 k-mesh, bands at 74 k-points) on 16 vCPUs (AMD EPYC), summing to 2.3 min.", "r²SCAN+SOC single point with band energies (24 atoms, 3×3×3 k-mesh, bands at 14 k-points): 3.7 min on 16 vCPUs (AMD EPYC).", "Together these used 2.9 vCPU-hours."]}}